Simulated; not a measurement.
{"formula": "NaAlSeS", "space_group": "I2_12_12_1", "property": "orbital make-up of the electronic states", "method": {"name": "r²SCAN, with Löwdin's projections of the states", "program": "our DFT code", "known_error": "In our tests on 61 crystals, our DFT code and VASP agreed within 0.05 eV on a centre and 1 point on a share nine times in ten, but another choice of orbitals often changes a share by 10 to 60% of itself, and typically moves a centre by 0.1 eV, or by 0.3 for an early metal's d and 0.7 for a metal's p."}, "notes": ["Our DFT code projects the states on free atoms' orbitals, made orthogonal by Löwdin's method, and our own script averages over energy, so counts and shares are approximate.", "A shell's centre is the mean energy of the middle 80% of its filled states, over all its element's atoms, and its marks are the means around their 10% and 90% points. Its count includes its share of the bonds, so a formally empty shell has one too.", "Energies are from the valence-band top, and states are counted down to −17 eV. A shell may have gaps between its marks, so its centre is a mean and needn't be a level. Weight in a distant band can pull a mark far out, and the centre too.", "The shares of the highest filled and the lowest empty state are means over any states that are degenerate with them. Those within 0.3 eV can differ, since a flatter band nearby can outweigh that state.", "These states are calculated without spin–orbit coupling, which would split Se 4p.", "The remaining notes are on the crystal's structure and ground state.", "The gap in r²SCAN is typically 20 to 30% too narrow, by our tests."], "caution": "Some of these results are doubtful; see the notes after them.", "values": {"filled_shells": {"Al 3p": {"electrons_per_atom": 1.6, "centre_eV": null, "lower_mark_eV": null, "upper_mark_eV": -1.2}, "Se 4p": {"electrons_per_atom": 4.9, "centre_eV": -1.29, "lower_mark_eV": -3.6, "upper_mark_eV": -0.2}, "S 3p": {"electrons_per_atom": 4.9, "centre_eV": -1.67, "lower_mark_eV": -4.1, "upper_mark_eV": -0.3}}, "shares_within_0.3_eV_of_the_valence_band_top_percent": {"Se 4p": 61, "S 3p": 35, "Al 3p": 1, "the rest": 2}, "shares_within_0.3_eV_of_the_conduction_band_bottom_percent": {"S 3p": 4, "Al 3p": 3, "Se 4p": 2, "the rest": 91}, "shares_of_the_highest_filled_state_percent": {"Se 4p": 85, "S 3p": 14, "the rest": 1}, "shares_of_the_lowest_empty_state_percent": {"S 3p": 2, "Al 3p": 2, "Se 4p": 1, "the rest": 96}}, "structure": {"cell": {"a": 6.351, "b": 6.513, "c": 9.37}, "sites": [["Na", "4c", 0, 0.25, 0.1026], ["Al", "4c", 0, 0.25, 0.6189], ["Se", "4a", 0.695, 0, 0.25], ["S", "4b", 0.25, 0.928, 0]], "relaxed_in": "r²SCAN", "starting_structure": "a calculated one from the Open Quantum Materials Database"}, "ground_state": {"method": "r²SCAN", "program": "our DFT code", "energy_above_hull_meV_per_atom": 7, "magnetic_order": "none"}, "notes_on_the_results": {"notes": ["Part of Al 3p lies far down, among the s bands, which pull its lower mark down to −11.8 eV, and can pull its centre too, which comes out at −5.29 eV, so neither is given as a value.", "The rest of the states lies in shells that aren't named, such as most elements' outer s, or in no orbital, as between the atoms. At the conduction-band bottom it is so large that the named shells are a poor description. Most metals' empty p shells aren't projected on, so their neighbours' counts and shares take in part of that weight.", "The remaining notes are on the crystal's structure and ground state.", "The crystal lies 7 meV per atom above another structure of this formula, one from our own calculations in space group Pnma."]}, "run_times": {"this_property": ["Our DFT code, r²SCAN single point with density of states (8 atoms, 6×6×6 k-mesh, 12×12×12 k-mesh for the density of states): 33 s on 16 vCPUs (Intel Xeon)."]}}